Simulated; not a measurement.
{"step": "HCOOH* → HCO* + OH*", "covered_by": "O*, 10 in the cell, or 9.8 a nm²", "face": "Ru(0001)", "about": "Part of a network of reactions for the thermal atomic layer deposition of Ru on itself. The slab was cut from the crystal at rev-vdW-DF2's lattice (a = 2.711, c = 4.276 Å), and is 6.4 Å thick, with its lowest 50% of atoms held. In rev-vdW-DF2's tests of this slab with Cl, CO and an adatom, a finer k-mesh than the energies' moved an energy of adsorption by up to 0.01 eV (0.5%), a wider cell (where the site was the same) by 0.01 eV (0.6%), and more held layers by 0.07 eV (3.3%), where the percentages are of those energies' mean size.", "method": "Plane-wave PAW DFT in our DFT code. rev-vdW-DF2 made the structures and vibrations, from starts that learned potentials proposed, and r²SCAN+rVV10, optB88-vdW and RPBE are single points on those structures. optB88-vdW is close kin to rev-vdW-DF2, so their agreement shows little. RPBE has no dispersion, so it binds large fragments too weakly, to the slab and to each other. A star marks what is adsorbed. Energies are electronic, with no zero-point energy unless they say so. PET-MAD ran with D3 dispersion. The slab is Ru64, with its lowest 32 atoms held, in a cell of 1.02 nm² by 22.5 Å, with a dipole correction. Its k-mesh is 2×2 shifted for structures and 3×3 shifted for energies, which are extrapolated from a Gaussian smearing of 0.2 eV. Each energy had a search for lower electronic states. rev-vdW-DF2's also tested for a magnet, and the other methods have spin only where it found one. In a bond or a structure the slab's atoms are marked (s) and the layer's (l), and z is from the slab's highest atom under the layer alone. Atoms count as bonded within 1.22 times the sum of their covalent radii plus 0.1 Å, and hollows of different stacking aren't told apart. Wavenumbers are with the slab held still, so by the reduced mass the stretch of a bond to one of its atoms is too low, by up to about half where that atom is much the lighter. The layer is held still too, so the stretch of a heavy atom's bond to one of its light atoms can be several times too low. The layer's copies are spectators, and whatever the equation names is added to them. Every structure has that same count, which stay whole on the slab but are arranged anew, and its energy is taken against the layer alone, as its own search arranged it, which needn't be the lowest way. What is added can squeeze the spectators into the rest of a small cell, which can cost more than on a wide face at this coverage. Only a metal atom that is added, bare or in a complex, may bond to spectators, and not if one of its ligands is their like. Any other bond to one counts as another species, and so as another step. Whether such a layer would form, or last at a process's temperature, isn't tested here. Each reactant and product is at its lowest found, in a cell of its own with the whole layer.", "the_layer_alone_in_rev-vdW-DF2": {"copies_by_their_bonds": {"O to 3 Ru": 10}}, "search": "The learned potential PET-MAD began 18 scans and 40 guesses with the bonds half made, tried tops in 64 further arrangements of the spectators, and refined the lowest. DFT tried 3 of its lowest paths, and a lower one may exist. Moves between sites, of the spectators too, are taken to be faster than the step.", "known_errors": ["Against 15 barriers of small molecules on Ru, Rh, Ir and NiAl, derived from measurements (three are those of functionals that match molecular beams, one of them RPBE), the mean absolute error was 0.41 eV (46% of the mean size) in rev-vdW-DF2, 0.50 (55%) in r²SCAN+rVV10, 0.35 (39%) in optB88-vdW and 0.16 (18%) in RPBE. On average rev-vdW-DF2 put the 7 from the gas 0.56 eV (77%) too low, the 5 splittings on the surface 0.29 eV (31%) too low and the 3 recombinations 0.28 eV (22%) too high. In rev-vdW-DF2, 29 differences between them of over 0.2 eV (0.87 on average) were 58% off, and 86% had the right sign. So rev-vdW-DF2 missed our pass mark (0.2 eV and 25%, with differences under 50% off and 85% right in sign). RPBE met it. Trends between faces are barely tested. No measured case had a halogen, a precursor or a large ligand, or was on Mo or a silicide.", "That check is of clean faces. Among spectators only two values were checked, water's binding among O on Ru and CO's barrier to burning among O on Rh (with 0.44 of a layer, against the measured 0.5), and the mean absolute error was 0.18 eV (20% of the mean size) in rev-vdW-DF2, 0.33 (37%) in r²SCAN+rVV10, 0.18 (21%) in optB88-vdW and 0.27 (30%) in RPBE. These are too few for a pass.", "A lower arrangement may exist. A fragment that is no step's reactant has seldom had such a start.", "Of 161 random states and tops on covered faces, a search twice as long from another seed found one lower by over 0.1 eV for 29 (18%), by 1.12 eV at most, and only a higher one for 25. It found one for 1 of the 2 that had none.", "In 14 random cases with no spin in the narrower cells, VASP's r²SCAN+rVV10 gave the saddles' heights over their two ends within 0.008 eV of this program's on average (1.0% of their mean size), and 0.04 eV at worst."], "outcome": "The top is a saddle that was converged on DFT's forces, with a negative curvature along its mode. DFT relaxations from its two sides gave the structures before and after it. Those could stop at 0.05 eV/Å, so either may be a shelf and no true minimum.", "top_above_the_reactants_eV": {"covered": {"rev-vdW-DF2": 0.86, "r²SCAN+rVV10": 0.9, "optB88-vdW": 0.87, "RPBE": 1.2, "range": "0.34 eV, 36% of their mean size (0.04 eV without RPBE)"}, "clean": {"rev-vdW-DF2": 0.26, "r²SCAN+rVV10": 0.23, "optB88-vdW": 0.25, "RPBE": 0.57}}, "top_above_the_free_molecule_eV": {"covered": {"rev-vdW-DF2": -0.06, "r²SCAN+rVV10": -0.3, "optB88-vdW": -0.09, "RPBE": 1.09, "range": "1.39 eV, 361% of their mean size (0.24 eV without RPBE)", "signs": "differ, but only by RPBE's"}, "clean": {"rev-vdW-DF2": -0.58, "r²SCAN+rVV10": -0.79, "optB88-vdW": -0.61, "RPBE": 0.38}}, "top_above_the_products_eV": {"covered": {"rev-vdW-DF2": 0.35, "r²SCAN+rVV10": 0.46, "optB88-vdW": 0.25, "RPBE": 0.17, "range": "0.29 eV, 94% of their mean size (0.21 eV without RPBE)"}, "clean": {"rev-vdW-DF2": 0.77, "r²SCAN+rVV10": 0.88, "optB88-vdW": 0.71, "RPBE": 0.62}}, "reaction_energy_eV": {"covered": {"rev-vdW-DF2": 0.52, "r²SCAN+rVV10": 0.44, "optB88-vdW": 0.62, "RPBE": 1.04, "range": "0.60 eV, 92% of their mean size (0.18 eV without RPBE)", "signs": "agree"}, "clean": {"rev-vdW-DF2": -0.51, "r²SCAN+rVV10": -0.65, "optB88-vdW": -0.46, "RPBE": -0.05}}, "rise_of_the_top_from_the_clean_face_eV": {"rev-vdW-DF2": 0.52, "r²SCAN+rVV10": 0.49, "optB88-vdW": 0.51, "RPBE": 0.71, "range": "0.22 eV, 39% of their mean size (0.03 eV without RPBE)", "signs": "agree"}, "rates": {"about": "By transition-state theory, at kT/h over the highest in free energy of the top and the two sides, with no tunnelling, diffusion or count of equivalent paths. Where two fragments meet, a constant is per site, and is to be multiplied by both coverages. The adsorbate's atoms vibrate harmonically on a rigid slab, with imaginary modes and those under 50 cm⁻¹ raised to that, which understates the entropy of what is loosely bound. They leave out the layer's own vibrations and the entropy of its arrangements.", "°C": [200, 300, 400], "forward": {"rev-vdW-DF2_zero_point_change_to_the_top_eV": -0.07, "rev-vdW-DF2_prefactor_over_the_top_at_300_°C_per_s": "6.6e+11", "log10_rate_constant_per_s": {"rev-vdW-DF2": [3.4, 4.9, 6.0], "r²SCAN+rVV10": [2.9, 4.5, 5.6], "optB88-vdW": [3.3, 4.8, 5.9], "RPBE": [-0.3, 1.9, 3.4], "range": [3.7, 3.0, 2.6], "range_without_RPBE": [0.5, 0.4, 0.4]}}, "backward": {"rev-vdW-DF2_zero_point_change_to_the_top_eV": 0.01, "rev-vdW-DF2_prefactor_over_the_top_at_300_°C_per_s": "5.6e+12", "log10_rate_constant_per_s": {"rev-vdW-DF2": [8.9, 9.6, 10.0], "r²SCAN+rVV10": [7.7, 8.6, 9.2], "optB88-vdW": [9.9, 10.4, 10.8], "RPBE": [10.8, 11.2, 11.4], "range": [3.1, 2.6, 2.2], "range_without_RPBE": [2.2, 1.8, 1.6]}}, "from_the_gas": {"about": "Of an ideal gas that is trapped at every collision, and then either leaves or takes this step, on 15 sites a nm². It assumes a free way to where the path begins, which may be a ready hole in the layer, so the real chance may be orders of magnitude lower.", "collisions_per_site_and_s_at_10_Pa": [12000.0, 11000.0, 10000.0], "log10_chance_per_collision_if_the_way_in_is_free": {"rev-vdW-DF2": [-4.3, -4.3, -4.3], "r²SCAN+rVV10": [-1.6, -2.1, -2.4], "optB88-vdW": [-3.9, -4.0, -4.0], "RPBE": [-16.5, -14.4, -12.9], "range": [14.9, 12.3, 10.5], "range_without_RPBE": [2.7, 2.2, 1.9]}}}, "in_rev-vdW-DF2": {"apart": {"HCOOH*": "O to 1 Ru", "HCO*": "C to 3 Ru; O to 1 Ru", "OH*": "O to 3 Ru"}, "along_the_path": {"before": {"eV_against_the_top_on_the_structures_mesh": -0.26, "parting_C2–O4_Å": 1.5, "bonded": "O to 1 Ru (×2); C to 1 Ru"}, "top": {"eV_against_the_top_on_the_structures_mesh": 0.0, "parting_C2–O4_Å": 2.09, "bonded": "O to 1 Ru (×2); C to 1 Ru"}, "after": {"eV_against_the_top_on_the_structures_mesh": -0.04, "parting_C2–O4_Å": 2.56, "bonded": "O to 1 Ru (×2); C to 1 Ru"}}, "at_the_top": {"bonds_to_the_slab_Å": {"O1–Ru(s)": [2.1], "C2–Ru(s)": [2.1], "O4–Ru(s)": [2.01]}, "own_bonds_Å": {"O1–C2": 1.26, "C2–H3": 1.1, "O4–H5": 0.98}, "bader_charge_e": -0.56, "bader_charges_e": {"O1": -1.06, "C2": 0.75, "H3": 0.13, "O4": -0.95, "H5": 0.56}, "work_function_eV": {"the_layer_alone": 6.38, "with_it": 6.06}, "wavenumbers_cm-1": "195i 158 176 242 351 377 446 529 577 806 848 1172 1408 2948 3573", "to_the_nearest_spectators_Å": ["H5–O(l) 2.53", "C2–O(l) 2.65", "O4–O(l) 3.00"], "structure_Å": "O1 0.00 0.00 1.91; C2 0.37 1.20 1.87; H3 0.65 1.72 2.81; O4 -1.48 2.17 1.87; H5 -2.09 1.55 2.31; Ru(s) -0.22 -0.27 -0.16; Ru(s) 1.05 2.09 0.10; Ru(s) -1.62 2.07 -0.14; O(l) -4.16 0.59 1.21; O(l) 1.12 3.68 1.34; O(l) -1.56 5.09 1.16"}}, "doubts": ["The barrier to getting through the layer from the gas has no estimate here, and may be what limits this step.", "Some of these results are doubtful; see the notes after them."], "notes_on_the_results": {"doubts": ["In rev-vdW-DF2 2 of 5 starts of HCO* on the clean face didn't stay as they were. The lowest of those became CO* + H*, 1.00 eV below the given state, which may be short-lived."]}, "run_times": ["a search for a fragment's layers with the learned potential PET-MAD (82 atoms): 707 s on 16 vCPUs (AMD EPYC).", "anneals by molecular dynamics, and relaxations with a learned potential, and not DFT (74 atoms): 107 s on one shared H100.", "relaxations with a learned potential, and not DFT (74 atoms): 1 s on one shared H100.", "rev-vdW-DF2 relaxation of a slab in our DFT code, 5 runs (74 atoms): 36 to 46 s each on 16 vCPUs (AMD EPYC).", "rev-vdW-DF2 single point on a slab in our DFT code, with a search for lower electronic states, 3 runs (74 to 79 atoms): 18 to 330 s each on 16 vCPUs (AMD EPYC).", "a search for a fragment's poses with the learned potential PET-MAD (69 atoms): 489 s on 16 vCPUs (AMD EPYC).", "a search for a step's saddles with the learned potential PET-MAD, 2 runs (69 to 79 atoms): 888 to 925 s each on 16 vCPUs (AMD EPYC).", "a search for a fragment's poses among spectators with the learned potential PET-MAD (79 atoms): 262 s on 16 vCPUs (Intel Xeon).", "rev-vdW-DF2 search for a saddle and its ends in our DFT code, with the learned potential PET-MAD choosing the steps (79 atoms): 855 s on 16 vCPUs (AMD EPYC).", "r²SCAN+rVV10 single point on a slab in our DFT code, with a search for lower electronic states, 2 runs (74 to 79 atoms): 125 to 340 s each on 16 vCPUs (AMD EPYC, Intel Xeon).", "optB88-vdW single point on a slab in our DFT code, with a search for lower electronic states, 2 runs (74 to 79 atoms): 40 to 104 s each on 16 vCPUs (AMD EPYC, Intel Xeon).", "RPBE single point on a slab in our DFT code, with a search for lower electronic states, 2 runs (74 to 79 atoms): 33 to 54 s each on 16 vCPUs (AMD EPYC).", "rev-vdW-DF2 force constants of an adsorbate by finite differences in our DFT code (79 atoms): 745 s on 16 vCPUs (Intel Xeon)."]}